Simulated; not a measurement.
{"formula": "MgSe2O6F2", "space_group": "P-3", "property": "effective masses", "method": {"name": "r²SCAN+rVV10 without spin–orbit coupling or phonons, as the bare bands' conductivity masses, averaged over each edge's carriers at 300 K", "program": "The DFT code and BoltzTraP2 26.3.1", "known_error": "We have no test on bands as narrow as its holes', whose masses depend strongly on the functional, and whose real carriers often hop as small polarons, while in our tests the electrons' masses of 12 semiconductors were 8% off HSE06's."}, "notes": ["A carrier's mass is the harmonic mean over directions.", "The distance to the next band is the least at one k-point, among the states within 0.1 eV of the edge.", "The remaining notes are on the crystal's structure and ground state.", "The gap in r²SCAN+rVV10 is typically 20 to 30% too narrow, by our tests."], "structure": {"cell": {"a": 5.163, "c": 6.785}, "sites": [["Mg", "1a", 0, 0, 0], ["Se", "2d", "1/3", "2/3", 0.2288], ["O", "6g", 0.0487, 0.3448, 0.1774], ["F", "2d", "1/3", "2/3", 0.481]], "relaxed_in": "r²SCAN+rVV10", "starting_structure": "a calculated one from the Alexandria database"}, "values": {"electron_mass_mₑ": 0.7, "electron_masses_by_direction_mₑ": {"in the ab plane": 0.66, "along c": 0.83}, "electron_density_of_states_mass_mₑ": 0.69, "effective_density_of_conduction_states_at_300_K_per_cm3": 1.4e+19, "conduction_bottom_at": "Γ", "distance_to_the_next_conduction_band_eV": 1.15, "hole_mass_mₑ": 8.5, "hole_masses_by_direction_mₑ": {"in the ab plane": 6.1, "along c": 41}, "hole_density_of_states_mass_mₑ": 21, "effective_density_of_valence_states_at_300_K_per_cm3": 2.5e+21, "valence_top_at": "L", "distance_to_the_next_valence_band_eV": 0.01}, "ground_state": {"method": "r²SCAN+rVV10", "program": "dft", "energy_above_hull_meV_per_atom": 74, "magnetic_order": "none"}, "run_times": {"this_property": ["r²SCAN+rVV10 single point with band energies, 2 runs (11 atoms, 72 k-points): 9 s (bands at 60 k-points) and 10 s (bands at 68 k-points) on 4 vCPUs (AMD EPYC).", "r²SCAN+rVV10 single point with band energies, 3 runs (11 atoms, 72 k-points): from 8 s (bands at 293 k-points) to 9 s (bands at 320 k-points) on 16 vCPUs (AMD EPYC), summing to 25 s.", "BoltzTraP2, band interpolation and Boltzmann transport (11 atoms, 6 bands, 381 irreducible k-points): 9 s on 4 vCPUs (AMD EPYC).", "Together these used 8.5 vCPU-minutes."]}}